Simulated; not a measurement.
{"formula": "MgZnS2", "space_group": "P-4m2", "property": "point defect", "of": {"defect": "Mg on Zn's site"}, "method": {"name": "DD-RSH-CAM supercell at one k-point, with the atoms held where r²SCAN left them after a search in PBEsol, and corrected for its size", "program": "VASP 6.6.1, with our DFT code for the band gap and the permittivities, and pydefect 0.10.1 for the correction", "known_error": "This sort of defect wasn't checked systematically, but donors' levels deeper than 0.1 eV were 0.4 eV from measured ones on average, and anion vacancies' 0.2 eV."}, "notes": ["Charges from +2 to −2 were calculated, in a supercell of 48 atoms whose images lie 10.3 Å apart. There, at one mean-value k-point, away from Γ, VASP relaxed 16 defect structures with PBEsol, and then, with r²SCAN, the best at each charge that the defect held. A relaxation stops, often at its first step in the second functional, once it is predicted to gain under 4 meV more in the first or 8 meV in the second, and that gain is counted. One that runs out of steps may have up to 50 meV left. The size correction (after Kumagai and Oba) uses a static permittivity of 7.2 to 7.5 by axis.", "An electron that might trap itself beside it wasn't sought. This Mg has no valence electron left to give once the defect's charge is 0, so at +2 the further holes are on the host's atoms. Only the nearest neighbours are listed, so longer bonds may be left out.", "The remaining notes are on the crystal's structure and ground state.", "The gap in r²SCAN is typically 20 to 30% too narrow, by our tests."], "caution": "Some of these results are doubtful; see the notes after them.", "structure": {"cell": {"a": 3.901, "c": 5.545}, "sites": [["Mg", "1a", 0, 0, 0], ["Zn", "1c", 0.5, 0.5, 0.5], ["S", "2g", 0, 0.5, 0.2626]], "relaxed_in": "r²SCAN", "starting_structure": "a calculated one from the Materials Project"}, "values": {"host_band_gap_eV": 4.71, "stable_charges": [2, 0], "further_charges_may_be_stable": true, "transition_levels": [{"charges": "+2/0", "above_valence_band_eV": 0.12, "below_conduction_band_eV": 4.59}]}, "ground_state": {"method": "r²SCAN", "program": "our DFT code", "energy_above_hull_meV_per_atom": 31, "magnetic_order": "none"}, "notes_on_the_results": {"notes": ["VASP then ran DD-RSH-CAM on two of the defect's structures and on the perfect cell, with the atoms held. Those are the states that were stable in r²SCAN or might become so, and the hybrid hasn't tested any other charge. The valence-band top is the perfect cell's highest level, moved by r²SCAN's step from its k-point to the true top, and the gap of 4.7 eV is DD-RSH-CAM's by our DFT code. DD-RSH-CAM's share of exact exchange falls from 100% at short range to 22% at long range, which is the inverse of the crystal's electronic permittivity, and is half way between at 0.4 Å.", "As the Fermi level rises through the gap, the defect's charge goes from +2 to 0. (+2/0) lies 0.12 eV above the valence-band top and 4.59 eV below the conduction-band bottom. It takes more than one electron at once, and there the charge +1 lies at most 0.12 eV higher (which is what a free hole adds to the charge of 0), so the size of any negative U isn't known. No negative state was found to be stable in the gap.", "Counting from the valence-band top, the study from r²SCAN's energies, in HSE06's gap of 3.8 eV, has no level in the gap.", "At a charge of 0, it has 4 S at 2.43 Å, where Zn had 4 S at 2.35 Å. At a charge of +2, it has 4 S at 2.32 to 2.46 Å, where Zn had 4 S at 2.35 Å, and lies 0.5 Å off the site, and 2 S atoms have moved 0.9 Å off their sites, and two S have formed a bond of 2.14 Å.", "That near the valence-band top, and at so high a charge, (+2/0) may not lie in the gap at all, given the error of the correction for the cell's size."]}, "run_times": {"this_property": ["Our DFT code, r²SCAN DFPT permittivity and Born charges with their ground state (4 atoms, 96 k-points, further k-points of its own for the field's response): 17 s on 4 vCPUs (Intel Xeon Platinum 8488C).", "Our DFT code, RPA@r²SCAN dielectric matrix at one q-point with its ground state (4 atoms, 4 k-points, 757 empty bands, 150 eV screening cutoff): 4 s on 4 vCPUs (AMD EPYC).", "Our DFT code, DD-RSH-CAM single point (4 atoms, 64 k-points): 5 s on 16 vCPUs (AMD EPYC).", "Our DFT code, r²SCAN single point (4 atoms, 96 k-points): 4 s on 4 vCPUs (AMD EPYC).", "Our DFT code, HSE06 single point (4 atoms, 64 k-points): 4 s on 16 vCPUs (AMD EPYC).", "Our DFT code, r²SCAN single point with band energies (4 atoms, 216 k-points, bands at 4 k-points): 5 s on 4 vCPUs (Intel Xeon 6975P-C).", "Our DFT code, r²SCAN DFPT Γ-point phonons, permittivity and Born charges with their ground state (4 atoms, 96 k-points, further k-points of its own for the field's response): 24 s on 4 vCPUs (Intel Xeon 6975P-C).", "pydefect, finite-size charge corrections, 18 runs: 2 to 3 s each on 4 vCPUs, summing to 44 s.", "Its runs, timed or not, include those on the perfect crystal, and the semilocal search for the defect's structures."]}}